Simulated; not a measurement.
{"property": "migration barrier of a dopant or an impurity", "host": "BeO", "host_structure": "wurtzite", "guest": "In", "defect": "interstitial In", "charge": 3, "unpaired_electrons": 0, "choice_of_charge": "A rough first look in r²SCAN tried the charges +3 and +1. This one was taken as the lowest of those over part of the gap. It needn't be the stable one at a given Fermi level.", "definition": "The highest point of the lowest path that was found on which the guest can travel without end in at least one direction, counted from the defect's lowest form (a form is a relaxed local minimum), at a fixed charge and spin. As for diffusion in equilibrium, the path needn't pass through that form, though a guest that starts there has to get out of it first. The guest may take a host atom's site while that atom stays beside it (within 3.3 Å for the lowest form, unless the path has a lower one, and about 4.6 Å on the way, or 0.3 Å more in the larger cell). It leaves out the energy to form the defect, and any trapping at others.", "method": "Plane-wave PAW DFT in our DFT code, on the host's r²SCAN lattice, with the supercell fixed and all atoms free. Forms were relaxed from many starts and joined by climbing-image elastic bands, in r²SCAN at 420 eV, in 144 sites with one mean-value k-point. The search then went on from its low forms and hops in 432 sites with the Γ point. In all it took 178 relaxations and 160 bands in r²SCAN. r²SCAN's barrier is from single points on the deciding structures, at 520 eV with one mean-value k-point. HSE06's adds to each of those the change from r²SCAN to HSE06 in the 144-site cell, where both relaxed the forms and the bands. HSE06 had no search of its own. The barrier has no spin polarisation. Single points at 420 eV, with the searches' k-points, then tested the lowest form and the highest saddle against r²SCAN's triplet and, if that lay under 2.5 eV above, against a start with opposite spins. Warnings about magnetism can come from those. A charged cell has a uniform background, and no correction, which would nearly cancel in a barrier. There is no zero-point, thermal, spin–orbit or added dispersion term.", "known_errors": "Against measured barriers of interstitials, r²SCAN missed 13 in covalent semiconductors, mostly silicon, by 0.11 eV on average (at worst 0.75 too low); 5 of H, Li and He in TiO₂, SnO₂ and In₂O₃ by 0.42 eV on average (at worst 1.15 too low); and 10 loosely measured ones, most in nitrides, by 0.43 eV on average (at worst 1.15 too low). HSE06 did about as well. None was of a halogen or in HfO₂, ZrO₂ or Al₂O₃, and a measured barrier can include trapping or be along a harder direction. The search can miss a lower form or path. A second one, with other random starts and twice the effort, moved 3 of 97 barriers by over 0.1 eV. VASP, on the same structures, came within 0.02 eV of 18 r²SCAN barriers of closed-shell defects in hosts with a gap, on average, and 0.11 at worst.", "doubts": ["Some of these results are doubtful; see the notes after them."], "migration_barrier_eV": {"r2SCAN": 2.36, "HSE06": 2.39}, "r2SCAN_barrier_is_for_travel": "within the (0 0 1) plane", "directions": {"about": "These are r²SCAN's as relaxed, and those by extent count from form A. Directions and planes are in the conventional cell, and stand for their equivalents, which together may span more dimensions than one path does. All but the lowest had a lighter search, and so are upper bounds.", "r2SCAN_barriers_by_extent_of_travel_eV": {"within the (0 0 1) plane": 2.36, "in all three dimensions": 2.41}}, "path": {"about": "Structures and energies here are r²SCAN's as relaxed, before the final single points, and energies count from form A. A letter stands for all of a form's copies by symmetry, and a hop may be taken either way. Up to five of the lowest forms are listed, with those on the path. Other atoms than those named may lie well off their sites.", "forms": {"A": {"r2SCAN_energy_eV": 0.0, "is": "In on a site of Be, with a displaced Be atom 3.0 Å from it. Nearest to the guest are 4 O at 1.97 to 2.01 Å."}, "B": {"r2SCAN_energy_eV": 0.02, "is": "In on a site of Be, with a displaced Be atom 3.2 Å from it. Nearest to the guest are 4 O at 1.97 to 2.00 Å."}, "C": {"r2SCAN_energy_eV": 0.06, "is": "In on a site of Be, with a displaced Be atom 3.2 Å from it. Nearest to the guest are 4 O at 1.97 to 2.00 Å."}, "D": {"r2SCAN_energy_eV": 0.2, "is": "In on a site of Be, with a displaced Be atom 3.1 Å from it. Nearest to the guest are 4 O at 1.97 to 2.02 Å and 1 O at 2.34 Å."}, "E": {"r2SCAN_energy_eV": 0.49, "is": "In on a site of Be, with a displaced Be atom 4.8 Å from it. Nearest to the guest are 4 O at 1.95 to 2.00 Å."}, "F": {"r2SCAN_energy_eV": 0.65, "is": "In on a site of Be, with a displaced Be atom 3.1 Å from it. Nearest to the guest are 4 O at 1.96 to 2.01 Å."}, "G": {"r2SCAN_energy_eV": 1.77, "is": "In between the sites. Nearest to the guest are 6 O at 2.01 to 2.12 Å and at least 6 Be at 2.42 to 2.45 Å."}}, "hops": [{"hop": 1, "between": ["C", "A"], "largest_moves": "Be by 0.5 Å and Be by 0.4 Å", "r2SCAN_energies_along_it_eV": [0.06, 0.06, 0.04, 0.03, 0.0]}, {"hop": 2, "between": ["C", "B"], "largest_moves": "Be by 0.4 Å", "r2SCAN_energies_along_it_eV": [0.06, 0.06, 0.06, 0.03, 0.02]}, {"hop": 3, "between": ["B", "E"], "largest_moves": "Be by 1.5 Å, Be by 1.1 Å and Be by 1.0 Å", "r2SCAN_energies_along_it_eV": [0.02, 0.31, 0.61, 0.7, 0.68, 0.75, 0.67, 0.58, 0.49]}, {"hop": 4, "between": ["E", "G"], "largest_moves": "Be by 2.3 Å, In by 1.6 Å, Be by 1.1 Å, Be by 1.1 Å and Be by 1.1 Å", "r2SCAN_energies_along_it_eV": [0.49, 0.74, 1.15, 1.55, 2.02, 2.09, 2.36, 2.26, 2.14, 2.04, 1.77], "is_the_highest": true}], "a_sequence_of_hops_that_repeats": [1, 2, 3, 4, 4, 3, 2, 1], "at_the_highest_saddle": "Nearest to the guest are 6 O at 1.94 to 2.29 Å and 3 Be at 2.34 to 2.40 Å.", "in_HSE06": "Its value is from another path than this one, which comes close in r²SCAN."}, "r2SCAN_as_relaxed_by_sites_in_the_supercell_eV": {"144": 2.42, "432": 2.36, "144, for the larger cell's form and saddle": 2.34}, "structures": {"about": "The cells are the host's r²SCAN ones. The atoms are those within 4.5 Å of the guest, in Å from it, as r²SCAN relaxed them. The saddle needn't lie beside the lowest form.", "space_group": "P6_3mc (186)", "conventional_cell_ang": [[2.69, 0.0, 0.0], [-1.345, 2.33, 0.0], [0.0, 0.0, 4.37]], "supercell_ang": [[0.0, 13.979, 0.0], [-12.106, 6.99, 0.0], [0.0, 0.0, 17.479]], "lowest_form": ["In 0.00 0.00 0.00", "O 0.05 1.89 -0.56", "O 1.66 -0.91 -0.55", "O -1.70 -0.98 -0.30", "O 0.08 0.03 2.01", "O 0.07 0.03 -2.56", "Be 0.07 1.70 -2.20", "Be 1.51 -0.81 -2.19", "Be -1.33 2.47 0.07", "Be 1.50 -2.41 0.08", "Be -1.31 -2.54 -0.05", "Be 1.45 2.46 0.08", "Be 2.87 0.01 0.08", "Be -2.78 0.04 -0.80", "Be 0.08 1.65 2.37", "Be 1.48 -0.78 2.38", "Be -1.22 -0.69 2.55", "Be -2.53 -1.28 1.08", "O -2.61 1.59 -0.53", "O 0.08 -3.09 -0.48", "Be -1.29 -0.79 -2.78", "O -1.35 -2.27 1.73", "O -1.28 2.34 1.72", "O 2.73 1.56 -0.46", "O 1.40 -2.30 1.73", "O 1.40 2.36 1.73", "O -2.60 -0.03 1.94", "O 2.75 0.02 1.73", "O -2.67 0.03 -2.54", "O -1.29 -2.36 -2.67", "Be 0.09 -3.12 -2.16", "O 1.41 -2.34 -2.68", "Be 2.76 1.58 -2.13", "O -1.29 2.40 -2.70", "Be -2.64 1.72 -2.19", "Be -2.63 1.59 2.30", "O 1.43 2.38 -2.68", "O 2.78 0.03 -2.67", "Be 0.09 -3.10 2.29", "Be 2.76 1.58 2.28", "O -2.69 -3.18 -0.49", "O -4.09 -0.80 -0.54", "O -1.32 3.97 -0.47", "O 2.79 -3.14 -0.46", "O 1.43 3.97 -0.46", "O 4.16 -0.77 -0.46", "O 0.06 1.60 3.98", "O 1.43 -0.76 3.98", "O -1.27 -0.76 4.07", "Be 0.13 0.07 -4.34"], "highest_saddle": ["In 0.00 0.00 0.00", "O 0.29 -1.18 1.52", "O -1.39 -0.25 -1.34", "O -1.07 1.15 1.35", "O 1.74 -0.30 -1.19", "O 1.59 1.18 1.06", "O 0.27 1.95 -1.17", "Be 1.79 1.38 -0.60", "Be -1.22 -0.39 1.98", "Be -1.25 1.34 -1.54", "Be 0.99 -1.55 -1.69", "Be 1.71 -0.41 1.85", "Be 0.24 2.04 1.77", "Be -2.56 -1.13 -0.57", "O -2.40 -1.11 1.11", "O 0.29 -2.74 -1.15", "Be -1.16 -0.42 -2.90", "Be 0.27 -2.76 1.75", "Be 3.08 -1.13 -0.49", "O 0.34 -1.15 -3.14", "O 2.96 -1.13 1.13", "O -2.53 2.07 -1.20", "Be 1.76 -0.21 -3.01", "Be 0.35 2.07 -2.87", "Be -2.44 1.98 1.67", "O -1.09 1.25 -3.22", "Be 0.24 3.58 -0.53", "Be -1.11 -3.46 -0.53", "O -1.12 -0.37 3.50", "O 0.26 3.51 1.11", "O -2.43 -2.66 -1.09", "O -1.07 -3.45 1.11", "O 1.65 -0.34 3.41", "O 3.04 2.04 -1.12", "Be 1.63 -3.53 -0.49", "O 0.29 1.99 3.36", "O 1.65 1.28 -3.34", "Be 3.00 2.00 1.67", "O 1.61 -3.47 1.12", "Be -2.43 -2.69 1.66", "O -3.85 -0.34 -1.10", "Be -3.82 1.22 -0.55", "O 2.90 -2.64 -1.10", "O -3.77 1.21 1.09", "Be 0.28 -1.16 3.93", "Be 0.20 -2.92 -2.88", "Be -3.80 -0.34 1.66", "Be -1.09 1.23 3.92", "O -2.47 -1.16 -3.34", "Be 2.96 -2.71 1.68", "O 0.27 -2.73 3.38", "Be -2.45 3.57 -0.55", "Be 1.63 1.22 3.91", "O -2.42 3.52 1.10", "Be -2.63 2.11 -2.86", "O 4.33 -0.33 -1.08"]}, "notes_on_the_results": {"doubts": ["In r²SCAN a form with the displaced host atom further from the guest, or the host further rearranged, lies up to 0.2 eV below the lowest compact form. It isn't the zero here, so the barrier may be too low by that much, or the defect may break up before it travels."]}, "warnings_in_any_run_including_those_set_aside": {"cutoff_below_recommended": "The cutoff of 420 eV is below the recommended 500 eV.", "neb_end_point": "The last end point is at least 0.141 eV higher than another geometry on the same side of the energy maximum, so the barrier from this end point is underestimated."}, "run_times": ["a first look at one charge, with several r²SCAN relaxations side by side, in our DFT code (145 atoms): 135 s on 16 vCPUs (AMD EPYC).", "a stretch of the search, which is many r²SCAN relaxations and elastic bands, in our DFT code, 5 runs (145 to 433 atoms): 488 to 6,280 s each on 16 vCPUs (AMD EPYC).", "r²SCAN single point, in our DFT code, 2 runs (145 atoms): 22 to 23 s each on 16 vCPUs (AMD EPYC).", "r²SCAN single point, at the higher cutoff and on the finer mesh, in our DFT code, 6 runs (433 atoms): 88 to 108 s each on 16 vCPUs (AMD EPYC).", "relaxations in r²SCAN and then in HSE06, in our DFT code, 3 runs (145 atoms): 105 to 210 s each on 16 vCPUs (AMD EPYC, Intel Xeon).", "elastic bands in r²SCAN and then in HSE06, with their ends' relaxations, in our DFT code, 3 runs (145 atoms): 501 to 534 s each on 16 vCPUs (AMD EPYC).", "HSE06 single point, in our DFT code (145 atoms): 57 s on 16 vCPUs (AMD EPYC).", "r²SCAN single points that test a closed shell against spin-polarised states, in our DFT code, 3 runs (145 to 433 atoms): 49 to 179 s each on 16 vCPUs (AMD EPYC)."]}